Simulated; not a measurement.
{"formula": "Mn3As", "space_group": "Cmcm", "property": "altermagnetism and spin splitting", "method": {"name": "r²SCAN", "program": "dft", "known_error": "Its classing of a given order agreed with a second analysis for all 137 antiferromagnets in our tests, so it is as sure as the calculated order and structure."}, "notes": ["The remaining notes are on the crystal's structure and ground state.", "r²SCAN can give a metal moments that are too large, or that the real one lacks, and can choose the wrong order.", "r²SCAN's large moments on Mn made several metals' volumes over 5% too large in our tests."], "structure": {"cell": {"a": 3.846, "b": 16.518, "c": 3.851}, "sites": [["Mn", "4c", 0, 0.0562, 0.25], ["Mn", "4c", 0, 0.4448, 0.25], ["Mn", "4c", 0, 0.8149, 0.25], ["As", "4c", 0, 0.6613, 0.25]], "relaxed_in": "r²SCAN", "starting_structure": "a calculated one from the Materials Project"}, "values": {"is_altermagnet": false, "largest_spin_moment_within_a_sphere_μB": 4.0}, "ground_state": {"method": "r²SCAN", "program": "dft", "energy_above_hull_meV_per_atom": 0, "magnetic_order": "antiferromagnetic"}, "notes_on_the_results": {"notes": ["In the calculated order, spins are opposed in all of the Mn2–Mn2 pairs at 2.65 Å and in all of the Mn1–Mn2 pairs at 2.66 Å. An element's sites are numbered as they come in the structure. The real crystal's pattern can be another.", "It isn't an altermagnet, since an inversion takes one spin's atoms to the other's, which makes the two spins' bands the same at every k-point. None of the orders that were searched is one."]}}